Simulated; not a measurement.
{"formula": "LiUBr2Cl4", "space_group": "C2", "property": "relaxed structure and formation energy", "method": {"name": "r²SCAN+rVV10", "program": "dft", "known_error": "On compounds of Pa to Cm in our tests, with or without rVV10, it missed over 50 measured formation enthalpies by 0.07 to 0.08 eV per atom and 147 volumes by 2.2% on average. Its competing phases and elements may have used any of our builds. Put on one zero, their energies agreed within 0.13 meV per atom in nine of ten, but about one magnetic run in fifty ended in another state."}, "notes": ["A learned potential took the relaxation's first steps, and DFT finished it. No distortion of lower symmetry was looked for, except any that an order of spins or orbitals brings, so the crystal may be unstable against one.", "The values with spin–orbit coupling rest on a further run, with no atom moved and the spins started along c. All the others leave it out. With Pa to Cm we haven't tested the coupling's effect on the formation energy against measurement, and it can differ much between functionals and between programs.", "The hull is built from a list of measured and predicted phases of these elements, in the same method. Most of those were relaxed by a learned potential and then loosely by DFT, which in a few left the potential's cell as it was.", "In our tests the cohesive energies of Th to Cm missed by up to 1 eV per atom.", "A label such as Cl1 counts that element's sites, in the structure's order.", "The formation energy is relative to bcc Li, α-U, solid Br₂ and Cl₂ molecules.", "Our list of phases has no other structure of this formula, so none was compared.", "A partly filled 5f shell has several states in r²SCAN, and a calculation can end in one that is up to 0.1 eV per atom above the lowest, with another gap and another ranking of the magnetic orders.", "The moments on uranium are the spins alone, without the orbital moment, which opposes the spin and is usually as large or larger. The real moments on uranium, and their order, may be quite different, or they may vanish.", "Uranium has no stable isotope, so this crystal is radioactive.", "With spin–orbit coupling a gap in r²SCAN+rVV10 is usually too narrow, so it needn't be nearer the real one than the gap without.", "r²SCAN+rVV10 can choose the wrong magnetic order, or give one to a crystal that really has none."], "caution": "Some of these results are doubtful; see the notes after them.", "values": {"formation_energy_eV_per_atom": -1.857, "energy_above_hull_meV_per_atom": 12, "cohesive_energy_eV_per_atom": 3.84, "band_gap_eV": 1.68, "gap_is_direct": false, "least_direct_gap_eV": 1.69, "density_g_per_cm3": 4.1, "volume_Å3_per_atom": 27.67, "magnetic_order": "antiferromagnetic", "kind_of_order_is_decided_in_this_method": true, "net_moment_μB_per_formula_unit": 0.0, "formation_energy_with_spin_orbit_eV_per_atom": -1.872, "band_gap_with_spin_orbit_eV": 1.39, "dimensions_of_bonding": 3, "is_polar": true, "nearest_neighbours_Å": {"U–Cl": 2.52, "Li–Cl": 2.54, "Li–Br": 2.65}, "neighbours": {"Li": "4 Cl (2 at 2.54 and 2 at 2.70 Å) and 2 Br at 2.65 Å [LiCl₄Br₂ octahedron, angles 87 to 94°]", "U": "4 Cl (2 at 2.52 and 2 at 2.54 Å) and 2 Br at 2.69 Å [UCl₄Br₂ octahedron, angles 87 to 93°]", "Br": "1 Li at 2.65 Å and 1 U at 2.69 Å", "Cl1": "1 U at 2.52 Å and 1 Li at 2.70 Å", "Cl2": "1 U at 2.54 Å and 1 Li at 2.54 Å"}, "shortest_distances_of_other_pairs_Å": {"Li–U": 3.77}, "lowest_mixture_of_other_formulas": [{"formula": "LiUCl6", "space_group": "C2/c", "share_of_atoms": 0.667, "formation_energy_eV_per_atom": -2.044, "structure_is_by_analogy": true}, {"formula": "LiUBr6", "space_group": "C2/c", "share_of_atoms": 0.333, "formation_energy_eV_per_atom": -1.52, "structure_is_by_analogy": true}], "energy_above_that_mixture_meV_per_atom": 12}, "structure": {"cell": {"a": 6.539, "b": 11.123, "c": 6.533, "beta": 111.3}, "sites": [["Li", "2a", 0, 0, 0], ["U", "2b", 0, 0.1687, 0.5], ["Br", "4c", 0.2499, 0.9951, 0.7589], ["Cl", "4c", 0.2475, 0.3246, 0.7474], ["Cl", "4c", 0.2321, 0.1579, 0.2627]], "relaxed_in": "r²SCAN+rVV10", "before_relaxation": {"source": "a calculated one, made by putting other elements into a structure from the Materials Project or the Crystallography Open Database and relaxing it with the learned potential PET-OMat", "space_group": "C2", "cell": {"a": 7.054, "b": 11.954, "c": 6.74, "beta": 109.11}, "sites": [["Li", "2a", 0, 0, 0], ["U", "2b", 0, 0.1209, 0.5], ["Br", "4c", 0.2179, 0.9588, 0.7608], ["Cl", "4c", 0.2157, 0.2659, 0.7328], ["Cl", "4c", 0.2289, 0.1128, 0.2743]]}}, "notes_on_the_results": {"notes": ["The lowest orders that were compared lie within 1 meV per magnetic atom of each other, so in this method the crystal would order only below about 10 K, if at all, unless other pairs of spins couple more strongly.", "The crystal's relaxation moved far from the starting structure.", "Through its 2 Br and 4 Cl, Li shares edges with 2 U, and corners with 2 U. Through its 2 Br and 4 Cl, U shares edges with 2 Li, and corners with 2 Li.", "The crystal's strongest bonds, judged by their lengths, formed chains before its relaxation, and now form a three-dimensional network. A bond that joins them, Li–Cl, has shortened from 3.57 to 2.70 Å.", "Its gap is called direct or indirect in the zone of the magnetic cell, which is twice as large as the crystal's primitive cell and folds its bands. r²SCAN puts the filled 5f levels of uranium too high and the empty ones too low, so the real gap may be much wider than r²SCAN's, as it was by 1.5 to 2 eV in our tests of three dioxides."]}, "run_times": {"relaxation_and_ground_state": ["The learned potential PET-OMat, first guess at the structure, which DFT may not use (8 atoms): 8 s on 4 vCPUs (Intel Xeon).", "r²SCAN+rVV10 single point, 8 runs: from 6 s (8 atoms, 36 k-points, light settings) to 40 s (16 atoms, 20 k-points, spin-polarised, light settings) on 4 vCPUs (Intel Xeon), summing to 2.6 min.", "r²SCAN+rVV10 single point, 12 runs (spin-polarised): from 6 s (16 atoms, 18 k-points, light settings) to 33 s (8 atoms, 192 k-points) on 16 vCPUs, summing to 2.3 min.", "r²SCAN+rVV10 relaxation, 2 runs (8 atoms, 36 k-points, spin-polarised): 31 s (2 steps) and 2.4 min (13 steps) on 16 vCPUs (Intel Xeon).", "r²SCAN+rVV10 single point with band energies, 3 runs (16 atoms, spin-polarised): from 8 s (18 k-points, bands at 10 k-points) to 74 s (96 k-points, bands at 47 k-points) on 16 vCPUs, summing to 1.9 min.", "r²SCAN+rVV10+SOC single point with band energies, 2 runs (16 atoms, 18 k-points): 12 s (with a search for the band edges over many further k-points) and 19 s (bands at 10 k-points) on 16 vCPUs.", "Together these used 2.2 vCPU-hours."]}}